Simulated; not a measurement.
{"what": "Modifying a surface, as before an etch: O replaced by 2 Cl, on a rearranged form of bare monoclinic ZrO₂(001)", "coverage": "1 exchange in the cell, which is 0.9 per nm², or 1/4 for each (1×1) cell of the unreconstructed face", "series": "The coverage changes, through 1, 3 and 6 in the cell.", "method": "Plane-wave PAW DFT in our DFT code, with a smooth cutoff centred on 570 eV, a Γ-centred 2×2 mesh, a dipole correction, and Gaussian smearing of 0.02 eV, extrapolated to zero. Slabs and gases were relaxed in r²SCAN+rVV10. RPBE, rev-vdW-DF2 and HSE06 are single points on the r²SCAN+rVV10 structures and lattice, and of those only rev-vdW-DF2 has dispersion. The cell keeps the untreated lattice, so a modified layer can be strained. Energies have no zero-point, thermal or spin–orbit terms, and none is a barrier. Each slab's energy had a search for lower electronic states, spin-polarised ones included (a lighter one in HSE06). Each gas is the lowest of a few shapes, in each functional's own lowest spin, which needn't be the measured ground state.", "starting_surface": "Zr₃₂O₆₄, over 107.3 Å². The slab was cut from the bulk crystal, with 4 trilayers, of which the lowest is held. Its back is bare and relaxed. All that, and any count in its name, describes the surface as it was first made. A further search with nothing added, on learned potentials and then in DFT, found a rearranged form, which is the start here. Its energy against the first, in eV a cell, is -0.31 in r²SCAN+rVV10, -0.10 in RPBE and -0.19 in rev-vdW-DF2. Back bonds broken: 2 Zr–O. New ones: 2 Zr–O. A real surface needn't have this form.", "search": "Basin hopping with short anneals, on the learned potentials PET-MAD-XS and PET-MAD-S (1.6), which have no spin, tried 4,931 structures, with the added atoms on the surface, in its bonds and beneath it. The lowest from a search that began on the surface as it was first made was a start and a candidate too. The lowest structures on like materials and with other added elements were also tried here, first on a learned potential. The surface's own atoms could move, but none was added or lost beyond the exchange, which fixes only the net composition. A structure didn't count if a molecule had come off, if two like added atoms had bonded, if one lay among the held atoms, or if it stood over 6 Å above the starting top. DFT calculated 18 of them and relaxed 10, with PET-MAD-S choosing the optimiser's steps. The lowest in this cell needn't be the real surface's form, nor one that it can reach.", "known_errors": "This surface's values haven't been checked against measurements. On elemental metals, r²SCAN+rVV10 overbound 14 measured adatoms by a mean 12% of their bonds (0.41 eV), and RPBE erred by 5%. Against nine measured enthalpies of reactions among main-group gases, the bare electronic energies were off by a mean 2% (0.16 eV) in r²SCAN+rVV10, 8% in RPBE, 5% in rev-vdW-DF2 and 2% in HSE06. Against four of tungsten's fluorides, which also lack spin–orbit coupling, r²SCAN+rVV10 overbound by a mean 7% (0.9 eV). Removal energies haven't been checked against measurements, and aren't etch rates. They can jump by several eV between coverages, with how well the hole heals. Of about 1,600 whose remaining atoms another calculation also reached, a fifth were over 10% lower with the rest in its lowest known form. RPBE's removal energies can be far below the others'. In one test each on Si, TiN and HfO₂, relaxing the slabs in RPBE at its own volume raised them by 1, 5 and 19% (up to 0.65 eV), which closed under a fifth of that difference. A second search, twice as hard and from another seed, ended over 0.05 eV a cell above or below the first in 3 of 78 plain overlayers, and in 33 of 76 rebuilt layers. Those 33 differed by a median 3% of the mean reaction energy (0.04 eV), and four by over 10%. On the same structures and one k-point, VASP differed from our DFT code by a mean 0.7% in both 173 reaction energies (0.01 eV) and 100 removal energies (0.03 eV).", "lowest_structure_in_r²SCAN+rVV10": "The added atoms lie on the surface, and break none of its back bonds.", "reaction_energies_eV (negative is downhill)": [{"reaction": "O(surface) + 2 HCl(g) → 2 Cl(surface) + H₂O(g)", "mean_from_the_starting_surface": {"r²SCAN+rVV10": -3.02, "RPBE": -2.03, "rev-vdW-DF2": -2.7, "HSE06": -2.56}, "methods_on_its_sign": "they agree"}, {"reaction": "O(surface) + Cl₂(g) → 2 Cl(surface) + 1/2 O₂(g)", "mean_from_the_starting_surface": {"r²SCAN+rVV10": -2.45, "RPBE": -1.48, "rev-vdW-DF2": -1.99, "HSE06": -1.9}, "methods_on_its_sign": "they agree"}], "the_modified_layer": {"about": "All in r²SCAN+rVV10, as means over each group. For the surface's own atoms, two numbers are the values before and after the modification. Bonds are judged by distance. A back bond joins two of the starting surface's atoms, other than H and terminal groups, and counts as broken once it's 25% longer or another atom has gone into it. ICOHP (more negative for a stronger covalent bond, and not a bond energy) and the bond order ICOBI come from our DFT code's own, still provisional projection, and compare only between bonds of the same elements. Bader's charges are left out where their basins are in doubt. Löwdin's depend on the projection, and show only trends.", "added_atoms": [{"atoms": "1 Cl, bonded to 2 Zr", "height_over_those_Å": 1.22, "Bader_charge_e": -0.72, "Löwdin_charge_e": -0.36, "Cl–Zr": {"length_Å": 2.648, "range_Å": [2.62, 2.68], "ICOHP_eV": -2.94, "ICOBI": 0.44}}, {"atoms": "1 Cl, bonded to 1 Zr", "height_over_those_Å": 1.68, "Bader_charge_e": -0.69, "Löwdin_charge_e": -0.35, "Cl–Zr": {"length_Å": 2.44, "ICOHP_eV": -4.56, "ICOBI": 0.75}}], "lowest_and_highest_added_atom_over_the_starting_top_Å": [0.14, 0.74], "mean_distance_to_the_nearest_like_added_atom_Å": {"Cl": 3.57}, "the_surface's_atoms": [{"atoms": "3 Zr, bonded to 1 Cl of the added atoms", "rise_Å": 0.02, "Bader_charge_e": [2.62, 2.6], "change_of_Löwdin_charge_e": -0.07, "back_bonds_an_atom": {"before": 5.3, "kept": 4.7, "lost_in_the_exchange": 0.7}, "kept_back_bonds": {"to": "O", "length_Å": [2.104, 2.092], "ICOHP_eV": [-4.67, -4.83], "ICOBI": [0.64, 0.666]}}], "broken_back_bonds_in_the_cell": 0}, "levels_eV": {"about": "The edges are the highest filled and lowest empty levels on the mesh, from the vacuum over the top face. The whole slab's are often states of its untreated back, so the upper half's take only levels with a third or more of their weight above about the starting slab's middle, and can jump by 1 eV or more as a level crosses that share. They are a thin slab's, which may be surface states, and aren't the bulk's ionisation energy or electron affinity.", "edges": {"r²SCAN+rVV10": {"before": {"whole_slab": [-7.68, -3.7], "upper_half": [-8.02, -3.51]}, "after": {"whole_slab": [-8.0, -4.01], "upper_half": [-8.27, -3.79]}}, "HSE06": {"before": {"whole_slab": [-8.43, -3.37], "upper_half": [-8.76, -3.16]}, "after": {"whole_slab": [-8.74, -3.68], "upper_half": [-8.98, -3.43]}}}, "rise_of_the_vacuum_level_over_the_held_atoms'_potential": {"r²SCAN+rVV10": 0.31, "RPBE": 0.32, "rev-vdW-DF2": 0.29, "HSE06": 0.31}}, "other_structures": {"others_that_r²SCAN+rVV10_relaxed_to_within_0.01_to_0.2_eV_a_cell": 1}, "structure": {"about": "Relaxed in r²SCAN+rVV10, in Cartesian Å, and without its 56 deepest atoms.", "cell": [[10.255, 0.0, 0.0], [0.0, 10.464, 0.0], [0.0, 0.0, 29.0]], "added": ["Cl 4.07 9.16 12.81", "Cl 0.55 9.45 12.21"], "others": ["O 7.86 1.84 12.05", "O 2.62 1.72 12.02", "O 8.09 6.51 11.94", "O 7.36 9.49 11.93", "O 2.84 6.40 11.92", "O 5.55 4.19 11.84", "O 0.39 4.17 11.83", "Zr 8.71 0.29 11.19", "Zr 3.74 0.43 11.14", "Zr 4.21 5.36 10.97", "Zr 9.32 5.37 10.97", "Zr 6.68 2.89 10.88", "Zr 1.47 2.86 10.85", "Zr 7.16 7.90 10.81", "Zr 1.99 7.78 10.79", "O 5.19 1.56 10.42", "O 5.40 6.86 10.39", "O 0.01 1.56 10.36", "O 0.34 6.75 10.28", "O 3.11 3.95 9.89", "O 3.27 9.23 9.89", "O 8.24 3.95 9.89", "O 8.55 9.15 9.69", "O 7.86 1.26 9.44", "O 2.80 1.30 9.38", "O 3.01 6.56 9.32", "O 8.15 6.52 9.32", "O 6.03 8.97 9.13", "O 5.81 3.79 9.05", "O 0.68 3.76 9.02", "O 0.96 8.83 9.01", "Zr 9.47 2.35 8.54", "Zr 4.54 7.73 8.50", "Zr 4.36 2.40 8.49", "Zr 9.62 7.71 8.43", "Zr 2.10 10.21 8.15", "Zr 7.23 5.01 8.14", "Zr 2.09 5.00 8.14", "Zr 7.26 10.20 8.12"]}, "run_times": ["r²SCAN+rVV10 relaxation of the starting surface in our DFT code, with other functionals' single points, 2 runs (96 atoms): 742 to 1,550 s each on 16 vCPUs (Intel Xeon).", "r²SCAN+rVV10 relaxations of a gas in our DFT code, with other functionals' single points, 4 runs (2 to 3 atoms): 93 to 800 s each on 8 vCPUs (AMD EPYC).", "r²SCAN+rVV10 relaxations with the treatment undone, in our DFT code (96 atoms): 337 s on 16 vCPUs (AMD EPYC).", "HSE06 single points in our DFT code, from r²SCAN+rVV10's states (96 atoms): 938 s on 32 vCPUs (Intel Xeon).", "basin hopping on the learned potentials PET-MAD-XS and PET-MAD-S (1.6), 3 runs (97 atoms): 708 to 1,362 s each on 16 vCPUs (AMD EPYC, Intel Xeon).", "r²SCAN+rVV10 relaxations of a coverage's candidates in our DFT code, with other functionals' single points (97 atoms): 1,719 s on 16 vCPUs (Intel Xeon).", "relaxations with a learned potential, and not DFT, 3 runs (97 atoms): 1 to 2 s each on one shared H100.", "a look for atoms to remove, on the learned potential PET-MAD-S (1.6): 3 s on 16 vCPUs (Intel Xeon).", "HSE06 single points in our DFT code, from r²SCAN+rVV10's states (97 atoms): 39 s on one H100."]}